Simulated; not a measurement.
{"formula": "LaIn5Al", "space_group": "P4/mmm", "property": "orbital make-up of the electronic states", "method": {"name": "r²SCAN, with Löwdin's projections of the states", "program": "our DFT code", "known_error": "In our tests on 61 crystals, our DFT code and VASP agreed within 0.05 eV on a centre and 1 point on a share nine times in ten, but another choice of orbitals often changes a share by 10 to 60% of itself, and typically moves a centre by 0.1 eV, or by 0.3 for an early metal's d and 0.7 for a metal's p."}, "notes": ["Our DFT code projects the states on free atoms' orbitals, made orthogonal by Löwdin's method, and our own script averages over energy, so counts and shares are approximate.", "A shell's centre is the mean energy of the middle 80% of its filled states, over all its element's atoms, and its marks are the means around their 10% and 90% points. Its count includes its share of the bonds, so a formally empty shell has one too.", "Energies are from the Fermi level, and states are counted down to −12 eV, or −17 for La 5d, In 5s, In 5p and Al 3p. A shell may have gaps between its marks, so its centre is a mean and needn't be a level. Weight in a distant band can pull a mark far out, and the centre too.", "Densities of states are of both spins, and are converged to about 5%, except beside narrow peaks and in dips. Those at the Fermi level are averaged over about 0.1 eV, so beside a steep edge they take in its tail.", "The rest of the states lies in shells that aren't named, such as most elements' outer s, or in no orbital, as between the atoms. Most metals' empty p shells aren't projected on, so their neighbours' counts and shares take in part of that weight.", "The d shell of La is wide enough to take in part of the neighbours' states, so its weight in the filled states and at the Fermi level can be too high.", "The f shell of La is empty in the free atom, so its count is mixed in from other states, and its weight in the filled states and at the Fermi level depends much on the projection.", "These states are calculated without spin–orbit coupling, which would split In 5p."], "structure": {"cell": {"a": 4.933, "c": 7.573}, "sites": [["La", "1a", 0, 0, 0], ["In", "1c", 0.5, 0.5, 0], ["In", "4i", 0, 0.5, 0.2984], ["Al", "1b", 0, 0, 0.5]], "relaxed_in": "r²SCAN", "starting_structure": "a calculated one from the Alexandria database"}, "values": {"filled_shells": {"La 5d": {"electrons_per_atom": 2.4, "centre_eV": -2.58, "lower_mark_eV": -6.0, "upper_mark_eV": -0.5}, "La 4f": {"electrons_per_atom": 0.2, "centre_eV": -1.09, "lower_mark_eV": -3.4, "upper_mark_eV": -0.1}, "In 5s": {"electrons_per_atom": 1.2, "centre_eV": -5.16, "lower_mark_eV": -8.2, "upper_mark_eV": -1.3}, "In 5p": {"electrons_per_atom": 1.8, "centre_eV": -3.03, "lower_mark_eV": -7.2, "upper_mark_eV": -0.6}, "Al 3p": {"electrons_per_atom": 2.1, "centre_eV": -4.15, "lower_mark_eV": -7.6, "upper_mark_eV": -1.3}}, "states_at_the_fermi_level_per_eV_per_atom": 0.44, "mean_states_per_eV_per_atom_in_ranges_from_the_fermi_level": {"−1.5 to 0 eV": 0.43, "−0.3 to 0 eV": 0.46, "0 to 0.3 eV": 0.42, "0 to 1.5 eV": 0.58}, "shares_at_the_fermi_level_percent": {"In 5p": 51, "In 5s": 17, "La 5d": 16, "La 4f": 6, "Al 3p": 4, "the rest": 5}, "states_at_the_fermi_level_per_eV_per_atom_of_its_element": {"La 5d": 0.5, "La 4f": 0.19, "In 5s": 0.1, "In 5p": 0.32, "Al 3p": 0.13}}, "ground_state": {"method": "r²SCAN", "program": "our DFT code", "energy_above_hull_meV_per_atom": 54, "magnetic_order": "none"}, "notes_on_the_results": {"notes": ["Within 1.5 eV of the Fermi level the density of states, per eV and atom and averaged over about 0.1 eV, is highest (0.79) at +1.35 eV. Within 1.5 eV of the Fermi level it is lowest (0.32) at −0.40 eV."]}, "run_times": {"this_property": ["Our DFT code, r²SCAN single point with density of states (7 atoms, 245 k-points, 1,521-point k-mesh for the density of states): 22 s on 4 vCPUs (AMD EPYC)."]}}